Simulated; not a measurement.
{"title": "SiH₄(g) → SiH₃* + H*, at the two atoms of one dimer (bare Ge and bare Ge) on Si(001)-2×1, with its top two layers of Ge", "sort": "dissociative adsorption", "process": "epitaxy on Si from the vapour, or its doping, pretreatment or contamination", "equation": "SiH₄(g) → SiH₃* + H*", "surface": "Si(001)-2×1, with its top two layers of Ge: rows of dimers, eight to a cell. It is clean. The site is the two atoms of one dimer (Ge and Ge), which are bare. In the equation, * marks a group on the surface.", "molecules": ["silane"], "series": [{"series": "dissociative adsorption, as the top layers change (reaction: SiH₄(g) → SiH₃* + H*; crystal: Si; face: (001)-2×1; cover of the other sites: none; site: the two atoms of one dimer)", "what_changes": "the top layers", "here": "with its top two layers of Ge, at the two atoms of one dimer (bare Ge and bare Ge)"}, {"series": "dissociative adsorption, as the reaction changes (crystal: Si; face: (001)-2×1; cover of the other sites: none; top layers: with its top two layers of Ge; at the two atoms of one dimer (bare Ge and bare Ge))", "what_changes": "the reaction", "here": "SiH₄(g) → SiH₃* + H*"}], "method": {"slab": "The slab has 7 atomic layers, and was built at the bulk's r²SCAN+rVV10 lattice constants. Its lowest two layers are held, as is the underside's ending of H. The top's reconstruction and cover were chosen, and weren't tested against others. For this record DFT relaxed all but the 64 held atoms of the slab's 144 (Ge₃₂Si₈₀H₃₂), in a periodic cell of 15.37 by 15.37 Å at 90° (2.36 nm²) that is 25 Å high.", "dft": "Plane-wave PAW DFT in our DFT code, with a cutoff of 510 eV (around which the plane waves fade out), the single k-point (0.25, 0.25), Gaussian smearing of 0.02 eV and a dipole correction. Each gas is one molecule in a box, at the same cutoff. Structures were converged on r²SCAN+rVV10's own forces, to 0.03 eV/Å unless a doubt says otherwise, by our optimiser, in which a learned potential only chooses the next point. Each energy is then a single point with a search for lower electronic states, magnetic ones included. The values in HSE06-D3(BJ), rev-vdW-DF2 and RPBE are such single points on r²SCAN+rVV10's structures, and not those methods' own minima or saddles. RPBE has no dispersion term, so can put a state that dispersion binds, as it does a large adsorbed molecule, far too high.", "search": "Paths were searched with the potential PET-MAD (PET-MAD-S 1.6, learned from r²SCAN without spin), with D3(BJ) added. From 2 choices of reacting atoms it relaxed 236 poses with the bonds half made, tried to climb from 26 of them to saddles, and drove the bonds from 52 other starts, and found 12 paths, repeats included. Some of those tries were on this slab with its other bare atoms of group IV capped by H, since the potential can let them catch the fragments. A saddle from there was only a first guess on the bare slab. 4 of the lowest paths were then tried in DFT. The record gives one that runs downhill from the gas if there is one, and otherwise the lowest, preferring those without side reactions. Each saddle has a negative curvature in DFT, and was followed down on both sides. A lower path, or another reaction altogether, may exist. Any barrier between the gas and the path's start wasn't searched for in DFT.", "zero_point_terms": "They are harmonic, from the vibrations of 11 atoms at and around the reacting bonds, with all the others held. Each is for r²SCAN+rVV10's own states, and needn't suit a method whose value is between others.", "warnings": "The optimiser's points go through the program's interface for dynamics, which can warn of a trajectory's energy whenever the search jumps to an unrelated structure. A real change of electronic state at a given structure shows against its single point, and is then listed as a doubt."}, "known_errors": ["This sort of step missed our check against measurements. Against 3 measured activation energies of hydrides' and HCl's sticking on Si(001) and Ge(001), with zero-point terms added and the lowest of our mechanisms for each, r²SCAN+rVV10 was off by 0.33 eV on average (98% of their mean size), and too low in each. On the same structures the error was 0.26 eV (77%) in HSE06-D3(BJ), 0.21 eV (62%) in rev-vdW-DF2, 0.19 eV (57%) in RPBE. An apparent activation energy of sticking is only a rough measure of the saddle's energy from the gas.", "In 94 random steps of this kind, a second search with two to four times the tries found a path more than 0.1 eV lower, or one with no barrier, in 6, where barriers averaged 1.0 eV. Six slower ones hadn't ended, and neither search can find a mechanism that wasn't among its routes.", "On our structures, mostly of non-metals, VASP's single points repeated 133 of r²SCAN+rVV10's barriers to 0.008 eV on average (1% of their mean size), and 159 reaction energies to 0.012 eV (1%). A finer k-mesh moved such values by under 0.01 eV on average (under 1%), and by 0.17 eV at most.", "Energies are electronic ones, extrapolated to no smearing, with no zero-point, thermal or entropy terms and no spin–orbit coupling. They hold for this slab and coverage, and the slab's size wasn't varied for this case."], "reacting_bonds": {"site_and_mechanism": "SiH₃ goes to a surface Ge atom and H to the other", "bonds_to_form": ["Si145–Ge12", "H146–Ge11"], "bonds_to_break": ["Si145–H146"]}, "outcome": "One saddle was found on the path.", "values": [{"quantity": "barrier", "definition": "The energy of the saddle less that of the adsorbed complex. The path itself starts 0.06 eV above the latter, and no barrier between those two was calculated.", "eV": {"r²SCAN+rVV10": 0.68, "HSE06-D3(BJ)": 0.8, "rev-vdW-DF2": 0.83, "RPBE": 0.69}, "agreement": "The slab's 3 methods with dispersion span 0.15 eV, or 22% of r²SCAN+rVV10's value.", "zero_point_term_to_add_eV": {"r²SCAN+rVV10": -0.03}}, {"quantity": "saddle's energy from the gas", "definition": "The energy of the saddle less that of the reactants apart. It's negative where the saddle lies below the gas's level.", "eV": {"r²SCAN+rVV10": 0.28, "HSE06-D3(BJ)": 0.27, "rev-vdW-DF2": 0.48, "RPBE": 0.86}, "agreement": "The slab's 3 methods with dispersion agree on the sign, and span 0.21 eV, or 75% of r²SCAN+rVV10's value. RPBE, without dispersion, has the same sign as r²SCAN+rVV10.", "zero_point_term_to_add_eV": {"r²SCAN+rVV10": -0.01}}, {"quantity": "reverse barrier", "definition": "The energy of the saddle less that of the path's end.", "eV": {"r²SCAN+rVV10": 1.81, "HSE06-D3(BJ)": 1.87, "rev-vdW-DF2": 1.64, "RPBE": 1.66}, "agreement": "The slab's 3 methods with dispersion span 0.23 eV, or 13% of r²SCAN+rVV10's value.", "zero_point_term_to_add_eV": {"r²SCAN+rVV10": -0.05}}, {"quantity": "largest rise", "definition": "Each method's own largest rise from one state to a later one, between the reactants and the products, among the states that it calculated. In r²SCAN+rVV10 it's from the adsorbed complex to the saddle.", "eV": {"r²SCAN+rVV10": 0.68, "HSE06-D3(BJ)": 0.8, "rev-vdW-DF2": 0.83, "RPBE": 0.86}, "agreement": "The slab's 3 methods with dispersion span 0.15 eV, or 22% of r²SCAN+rVV10's value.", "zero_point_term_to_add_eV": {"r²SCAN+rVV10": -0.03}}, {"quantity": "adsorption energy", "definition": "The energy of the adsorbed complex less that of the reactants apart. It's negative where the gas binds, before it reacts. Only places near the reacting sites were searched.", "eV": {"r²SCAN+rVV10": -0.41, "HSE06-D3(BJ)": -0.53, "rev-vdW-DF2": -0.35, "RPBE": 0.18}, "agreement": "The slab's 3 methods with dispersion agree on the sign, and span 0.18 eV, or 44% of r²SCAN+rVV10's value. RPBE, without dispersion, has the opposite sign to r²SCAN+rVV10.", "zero_point_term_to_add_eV": {"r²SCAN+rVV10": 0.02}}, {"quantity": "reaction energy", "definition": "The energy of the path's end less that of the reactants apart. It's negative where the step releases energy. The product is the minimum in which this path ends, and may not be the lowest.", "eV": {"r²SCAN+rVV10": -1.53, "HSE06-D3(BJ)": -1.6, "rev-vdW-DF2": -1.16, "RPBE": -0.79}, "agreement": "The slab's 3 methods with dispersion agree on the sign, and span 0.44 eV, or 29% of r²SCAN+rVV10's value. RPBE, without dispersion, has the same sign as r²SCAN+rVV10.", "zero_point_term_to_add_eV": {"r²SCAN+rVV10": 0.04}}], "rate_constants": {"about": "log₁₀ of rates in s⁻¹ over one saddle at one site, by harmonic transition-state theory. Each takes its method's energies, and r²SCAN+rVV10's quantum vibrations of the atoms that the zero-point terms cover, with those under 50 cm⁻¹ raised to that. The spread is that of the methods with dispersion. It isn't the whole error, since tunnelling, other paths, anharmonic motion and the other atoms' entropy are left out. None is given where a barrier is too low for the theory, or from a molecule that the method binds by under 3kT. They haven't been checked against measurements, and aren't rates of growth or etching.", "tables": [{"of": "From the gas over the saddle. It's for a free site and an ideal gas at 1 Torr, and holds while adsorbed molecules mostly desorb again. None is given where they would mostly fill the site.", "rates": [{"celsius": 400, "log10_per_second": {"r²SCAN+rVV10": 0.8, "HSE06-D3(BJ)": 0.9, "rev-vdW-DF2": -0.7, "RPBE": -3.6}, "spread_in_decades": 1.6}, {"celsius": 600, "log10_per_second": {"r²SCAN+rVV10": 1.4, "HSE06-D3(BJ)": 1.5, "rev-vdW-DF2": 0.2, "RPBE": -2.0}, "spread_in_decades": 1.3}, {"celsius": 800, "log10_per_second": {"r²SCAN+rVV10": 1.8, "HSE06-D3(BJ)": 1.9, "rev-vdW-DF2": 0.9, "RPBE": -0.9}, "spread_in_decades": 1.0}, {"celsius": 1000, "log10_per_second": {"r²SCAN+rVV10": 2.2, "HSE06-D3(BJ)": 2.2, "rev-vdW-DF2": 1.4, "RPBE": -0.2}, "spread_in_decades": 0.8}]}, {"of": "From the adsorbed complex over the saddle. The molecule can desorb instead, so this doesn't rank gases by how readily they react.", "rates": [{"celsius": 400, "log10_per_second": {"r²SCAN+rVV10": 7.0, "HSE06-D3(BJ)": 6.1, "rev-vdW-DF2": 5.9, "RPBE": null}, "spread_in_decades": 1.1}, {"celsius": 600, "log10_per_second": {"r²SCAN+rVV10": 8.1, "HSE06-D3(BJ)": 7.5, "rev-vdW-DF2": 7.3, "RPBE": null}, "spread_in_decades": 0.8}, {"celsius": 800, "log10_per_second": {"r²SCAN+rVV10": 8.8, "HSE06-D3(BJ)": 8.3, "rev-vdW-DF2": 8.2, "RPBE": null}, "spread_in_decades": 0.6}, {"celsius": 1000, "log10_per_second": {"r²SCAN+rVV10": 9.3, "HSE06-D3(BJ)": 8.9, "rev-vdW-DF2": null, "RPBE": null}}]}, {"of": "Backwards from the path's end over the saddle.", "rates": [{"celsius": 400, "log10_per_second": {"r²SCAN+rVV10": -0.5, "HSE06-D3(BJ)": -0.9, "rev-vdW-DF2": 0.7, "RPBE": 0.6}, "spread_in_decades": 1.6}, {"celsius": 600, "log10_per_second": {"r²SCAN+rVV10": 2.6, "HSE06-D3(BJ)": 2.2, "rev-vdW-DF2": 3.5, "RPBE": 3.4}, "spread_in_decades": 1.3}, {"celsius": 800, "log10_per_second": {"r²SCAN+rVV10": 4.5, "HSE06-D3(BJ)": 4.2, "rev-vdW-DF2": 5.2, "RPBE": 5.2}, "spread_in_decades": 1.0}, {"celsius": 1000, "log10_per_second": {"r²SCAN+rVV10": 5.8, "HSE06-D3(BJ)": 5.6, "rev-vdW-DF2": 6.4, "RPBE": 6.4}, "spread_in_decades": 0.8}]}]}, "notes": ["HSE06-D3(BJ)'s values are less sure, since the program warned of the adsorbed complex (dispersion reference change)."], "states": {"about": "All of these are r²SCAN+rVV10's, unless a key names another method. An atom's number is its place in the cell, and a bonded neighbour is any atom within about 1.3 times the sum of the covalent radii, which at a saddle can be a mere contact. Energies count from the surface before the step, with any arriving gas far away. An imaginary wavenumber is from DFT's curvature along a direction that the optimiser's model gave, so its size is a lower limit. Stiff vibrations are the harmonic ones above 1300 cm⁻¹, of the atoms around the reacting bonds alone. Bader's charges are left out where their basins were doubtful, and on a slab with covalent bonds between like atoms, where their signs can mislead. Löwdin's are on another scale, and are too positive by the electrons that their orbitals miss, as their mean shows. A slab's gap and edges are those of the whole thin slab at its k-points, surface states and underside included, so they aren't the material's own. Those points omit Γ, so they can overstate even the slab's gap, and serve only to compare states. Where a molecule has no bound empty level, its LUMO is a state of its box. The dipole is the whole cell's, and is positive where its positive end is on top.", "in_order": [{"state": "the surface before the step", "is": "a minimum", "bonded_neighbours_Å": {"Ge11": "Ge27 2.40, Ge23 2.40, Ge12 2.52", "Ge12": "Ge24 2.50, Ge28 2.50, Ge11 2.52"}, "loewdin_charges_e": {"Ge11": 0.23, "Ge12": -0.08, "mean of all atoms": 0.04}, "gap_eV": {"r²SCAN+rVV10": 0.76, "HSE06-D3(BJ)": 1.14}, "band_edges_from_the_vacuum_eV": {"r²SCAN+rVV10": {"highest_filled": -5.04, "lowest_empty": -4.28}, "HSE06-D3(BJ)": {"highest_filled": -5.16, "lowest_empty": -4.02}}, "dipole_e_Å": 0.0}, {"state": "the arriving gas", "is": "a molecule of SiH₄", "lengths_Å": {"Si145–H146": 1.48}, "stiff_vibrations_per_cm": [2237, 2242, 2243, 2244], "bonded_neighbours_Å": {"Si145": "H148 1.48, H147 1.48, H146 1.48, H149 1.48", "H146": "Si145 1.48"}, "loewdin_charges_e": {"Si145": 0.56, "H146": -0.08, "mean of all atoms": 0.05}, "homo_lumo_gap_eV": {"r²SCAN+rVV10": 8.81, "HSE06-D3(BJ)": 9.0}}, {"state": "the adsorbed complex", "is": "a minimum off the path, the lowest that was found with the gas whole, which may lie at another site", "energy_eV": -0.41, "lengths_Å": {"Si145–H146": 1.52, "H146–Ge12": 2.03, "Si145–Ge12": 3.25}, "stiff_vibrations_per_cm": [1939, 2229, 2249, 2256], "bonded_neighbours_Å": {"Ge12": "Ge28 2.42, Ge24 2.42, Ge11 2.55", "Si145": "H149 1.48, H148 1.48, H147 1.48, H146 1.52", "H146": "Si145 1.52"}, "loewdin_charges_e": {"Ge12": 0.2, "Si145": 0.62, "H146": -0.08, "mean of all atoms": 0.04}, "gap_eV": {"r²SCAN+rVV10": 0.82, "HSE06-D3(BJ)": 1.2}, "dipole_e_Å": 0.2}, {"state": "the path's start", "is": "a minimum", "energy_eV": -0.35, "lengths_Å": {"Si145–Ge12": 3.88, "H146–Ge11": 2.0, "Si145–H146": 1.53}}, {"state": "the saddle", "is": "a saddle", "energy_eV": 0.28, "lengths_Å": {"Si145–Ge12": 2.71, "H146–Ge11": 1.65, "Si145–H146": 1.8}, "angles_deg": {"H146–Si145–Ge12": 82, "Si145–H146–Ge11": 118}, "imaginary_wavenumber_per_cm": 318, "stiff_vibrations_per_cm": [1639, 2137, 2173, 2234], "bonded_neighbours_Å": {"Ge11": "H146 1.65, Ge27 2.42, Ge23 2.42, Ge12 2.51, Si145 2.96", "Ge12": "Ge28 2.44, Ge24 2.45, Ge11 2.51, Si145 2.71", "Si145": "H149 1.48, H147 1.49, H148 1.49, H146 1.80, Ge12 2.71, Ge11 2.96", "H146": "Ge11 1.65, Si145 1.80"}, "loewdin_charges_e": {"Ge11": 0.13, "Ge12": -0.13, "Si145": 0.59, "H146": -0.05, "mean of all atoms": 0.04}, "gap_eV": {"r²SCAN+rVV10": 0.8, "HSE06-D3(BJ)": 1.18}, "dipole_e_Å": 0.08}, {"state": "the path's end", "is": "a minimum", "energy_eV": -1.53, "lengths_Å": {"Si145–Ge12": 2.37, "H146–Ge11": 1.54, "Si145–H146": 4.23}, "stiff_vibrations_per_cm": [2050, 2194, 2213, 2223], "bonded_neighbours_Å": {"Ge11": "H146 1.54, Ge23 2.42, Ge27 2.42, Ge12 2.48", "Ge12": "Si145 2.37, Ge24 2.42, Ge28 2.42, Ge11 2.48", "Si145": "H148 1.48, H149 1.48, H147 1.49, Ge12 2.37", "H146": "Ge11 1.54"}, "loewdin_charges_e": {"Ge11": 0.1, "Ge12": -0.01, "Si145": 0.45, "H146": -0.02, "mean of all atoms": 0.04}, "gap_eV": {"r²SCAN+rVV10": 0.79, "HSE06-D3(BJ)": 1.18}, "dipole_e_Å": 0.04}]}, "structures": {"about": "Positions in Å of the reacting groups and the atoms that hold them, with the vacuum along +z. The slab is periodic in its plane, so two bonded atoms may be printed a cell apart. The minima and saddles are r²SCAN+rVV10's.", "the path's start": "Ge11 8.59 7.69 14.74; Ge12 11.01 7.69 15.54; Ge23 7.75 5.62 13.81; Ge24 11.47 5.91 13.84; Ge27 7.75 9.75 13.81; Ge28 11.47 9.47 13.84; Si145 7.91 7.66 17.87; H146 7.49 7.70 16.40; H147 8.68 8.89 18.14; H148 6.63 7.63 18.63; H149 8.70 6.44 18.08", "the saddle": "Ge11 8.46 7.68 14.81; Ge12 10.92 7.69 15.31; Ge23 7.75 5.59 13.82; Ge24 11.46 5.83 13.81; Ge27 7.75 9.77 13.81; Ge28 11.47 9.53 13.81; Si145 9.47 7.95 17.58; H146 8.11 7.70 16.43; H147 10.38 9.10 17.87; H148 8.25 8.30 18.37; H149 9.93 6.63 18.07", "the path's end": "Ge11 8.31 7.68 15.08; Ge12 10.79 7.68 15.14; Ge23 7.77 5.67 13.84; Ge24 11.46 5.80 13.77; Ge27 7.77 9.70 13.84; Ge28 11.46 9.57 13.77; Si145 11.96 7.69 17.20; H146 7.79 7.68 16.52; H147 13.41 7.85 16.90; H148 11.51 8.82 18.04; H149 11.75 6.41 17.91"}, "run_times": ["relaxations with the learned potential PET-MAD and D3(BJ) (144 atoms): 44 s on 8 vCPUs (AMD EPYC).", "r²SCAN+rVV10 relaxation in our DFT code, with the learned potential PET-MAD choosing the steps, 6 runs (144 to 149 atoms): 70 to 241 s each on 16 vCPUs (AMD EPYC, Intel Xeon).", "r²SCAN+rVV10 single point in our DFT code, with a search for lower electronic states, 9 runs (144 to 149 atoms): 101 to 269 s each on 16 vCPUs (AMD EPYC, Intel Xeon).", "search for the step's paths with the learned potential PET-MAD and D3(BJ), 2 runs (149 to 163 atoms): 2,970 to 3,949 s each on 16 vCPUs (AMD EPYC).", "r²SCAN+rVV10 relaxation of a molecule in our DFT code, with the learned potential PET-MAD choosing the steps (5 atoms): 19 s on 8 vCPUs (AMD EPYC).", "r²SCAN+rVV10 single point of a molecule in our DFT code, with a search for lower electronic states (5 atoms): 20 s on 8 vCPUs (AMD EPYC).", "r²SCAN+rVV10 search for saddles and their ends in our DFT code, with the learned potential PET-MAD choosing the steps (149 atoms): 1,833 s on 16 vCPUs (AMD EPYC).", "rev-vdW-DF2 single point of a molecule in our DFT code, with a search for lower electronic states (5 atoms): 10 s on 8 vCPUs (AMD EPYC).", "RPBE single point of a molecule in our DFT code, with a search for lower electronic states (5 atoms): 6 s on 8 vCPUs (AMD EPYC).", "HSE06-D3(BJ) single point of a molecule in our DFT code, with a search for lower electronic states (5 atoms): 15 s on 8 vCPUs (AMD EPYC).", "rev-vdW-DF2 single point in our DFT code, with a search for lower electronic states (144 atoms): 106 s on 16 vCPUs (AMD EPYC).", "RPBE single point in our DFT code, with a search for lower electronic states (144 atoms): 104 s on 16 vCPUs (AMD EPYC).", "HSE06-D3(BJ) single point in our DFT code, with a search for lower electronic states (144 atoms): 28 s on one H200.", "rev-vdW-DF2 single points on 3 structures in our DFT code, with a search for lower electronic states (149 atoms): 595 s on 16 vCPUs (Intel Xeon).", "RPBE single points on 3 structures in our DFT code, with a search for lower electronic states (149 atoms): 346 s on 16 vCPUs (Intel Xeon).", "HSE06-D3(BJ) single points on 3 structures in our DFT code, with a search for lower electronic states (149 atoms): 74 s on one H100.", "r²SCAN+rVV10 force constants by finite differences in our DFT code, 4 runs (144 to 149 atoms): 527 to 1,944 s each on 16 vCPUs (AMD EPYC, Intel Xeon).", "r²SCAN+rVV10 force constants by finite differences in our DFT code (5 atoms): 48 s on 8 vCPUs (AMD EPYC)."]}